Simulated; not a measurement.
{"formula": "CaMgNi4", "space_group": "F-43m", "property": "phonon-limited electrical resistivity", "method": {"name": "An attempt at harmonic phonons and their coupling to each spin's electrons by linear response in PBEsol, without spin–orbit coupling", "program": "dft", "known_error": "It leaves out magnons and disorder of the spins, and in our tests it gave 0.24 to 0.79 times the measured resistivities of seven magnets that are ordered at 300 K, and Fe's current a polarisation of 21%, against 77% measured in a film (arXiv:2412.20531)."}, "notes": ["It's in PBEsol since we don't run r²SCAN's linear response on magnets."], "caution": "The crystal's structure or ground state is in some doubt; see the notes after the results.", "structure": {"cell": {"a": 6.946}, "sites": [["Ca", "4a", 0, 0, 0], ["Mg", "4c", 0.25, 0.25, 0.25], ["Ni", "16e", 0.6242, 0.6242, 0.6242]], "relaxed_in": "r²SCAN", "starting_structure": "a calculated one from the Materials Project"}, "values": {"resistivity_300K_microohm_cm": null}, "ground_state": {"method": "r²SCAN", "program": "dft", "energy_above_hull_meV_per_atom": 7, "magnetic_order": "ferromagnetic"}, "notes_on_the_results": {"notes": ["No value is given. PBEsol loses its moments, so the response would be of another state than the ground state's. Either state may be the real one.", "The remaining notes are on the crystal's structure and ground state.", "DFT often gives a metal weak moments that the real one lacks, so this one's may not be real."]}, "run_times": {"this_property": ["PBEsol single point, 3 runs (6 atoms): from 4 s (5×5×5 k-mesh, spin-polarised) to 16 s (10×10×10 k-mesh, spin-polarised) on 4 vCPUs, summing to 25 s.", "PBEsol relaxation (6 atoms, 432 k-points, spin-polarised, 6 steps): 24 s on 4 vCPUs (Intel Xeon).", "Together these used 3.3 vCPU-minutes."]}}